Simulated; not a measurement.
{"subject": "Segregation of Ru in place of Ti to the coincidence interface of C54 TiSi2(001) with Si-terminated 3C-SiC(111)", "series": ["Guests in place of Ti at the coincidence interface of C54 TiSi2(001) with Si-terminated 3C-SiC(111), in which the guest changes", "Ru in place of Ti at the interfaces of TiSi2 (C54), in which the other material or the faces that meet changes"], "method": "Plane-wave PAW r²SCAN, at a cutoff of 450 eV, with no spin–orbit coupling, zero-point energy or entropy. The periodic cell has 119 sites and one guest for every 0.59 nm² of the interface, 8.2 Å from its images. Its size is fixed, and its second interface, whose atoms are held, is 14.9 Å away across the TiSi2. The learned potential PET-MAD proposed forms at the interface from 38 starts. r²SCAN relaxed 6 of those forms, mostly the likeliest to be lowest. The perfect crystal, in a cell of 96 sites, was searched likewise. Throughout, the perfect crystal included, the guest replaces one Ti atom. It may prefer another sort of site, which isn't compared here. A guest beside a vacancy wasn't tried, and a large one may lie lower there. Nor was it tried on the sites of the SiC or inside that, where it may lie lower. Relaxations ran to 0.015 eV/Å, looser than the program's default, on 6 k-points with a Gaussian smearing of 0.25 eV. Each energy is a single point on 39 k-points, at a smearing of 0.15 eV, with a search for lower electronic states, extrapolated to no smearing. In those the program solves a few k-points and interpolates to the rest, which isn't its default, and the search's trials take a coarser mesh. The other cells' meshes are about as dense. The other methods are such single points on r²SCAN's lowest structures, scaled to their own volume of TiSi2: PBEsol (390 eV, lengths × 0.996) and RPBE (390 eV, lengths × 1.0114). Neighbours are an element's atoms up to 1.25 times as far as its nearest. A segregation energy is a form's energy less that of the guest's lowest form in the perfect crystal, so a negative one means that the interface binds it. Whether the guest would dissolve or precipitate isn't tested.", "known_errors": "In our tests on 6 cases at interfaces, twice the area moved the lowest segregation energy by 0.04 eV on average (8% of the mean size, and at most 0.11 eV), and the change in the work of separation by 0.07 eV on average (8% of the mean size, and at most 0.18 eV). Harder searches on other potentials found a form over 0.05 eV lower, in the bulk or at the interface, in none of 20 random cases, and on the faces in 4 of 20. None of those tests had a compound wire or SiO2. ", "lab_check": "Too few measurements could be compared to pass or fail our segregation energies at interfaces. Against the only one, a loosely measured enthalpy at Al's interface with Al₂O₃, r²SCAN bound the guest too weakly, by 57% of the measured size.", "clean_interface": {"method": "r²SCAN", "surface_cells_of_wire_and_partner": [3, 7], "angle_between_their_shortest_lattice_vectors_deg": 10.7, "wire_strain_percent": 0, "partner_principal_strains_percent": [1.6, 1.0], "wire_thickness_A": 14.9, "partner_thickness_A": 10.3, "wire_atoms_in_a_full_layer": 9, "wire_atoms_added_at_the_interface": 0, "wires_outer_layers": [{"atoms": 9, "spacing_from_the_partners_first_layer_A": 2.26}], "pairs_across_the_interface": {"Si-C": {"shortest_A": 3.11}, "Si-Si": {"shortest_A": 2.36, "within_2.66_A": {"pairs_per_nm2": 10.2, "mean_A": 2.51}}, "Ti-C": {"shortest_A": 2.49, "within_2.83_A": {"pairs_per_nm2": 3.4, "mean_A": 2.57}}, "Ti-Si": {"shortest_A": 2.61, "within_3.25_A": {"pairs_per_nm2": 15.3, "mean_A": 2.81}}}, "work_of_separation_J_m2": 2.83, "parted_face": "The faces keep the interface's own arrangement or number of atoms, so they aren't both perfect.", "work_of_adhesion_against_a_perfect_face_J_m2": 2.8, "work_of_parting_one_layer_within_the_wire_J_m2": 2.85, "found_by": "learned potentials' searches over translations and the number of the wire's formula units, with the lowest forms relaxed in r²SCAN. The orientation and termination were chosen, and the interface was kept sharp.", "antisites": "The clean interface already has Ti on a site of the crystal's Si (0.8 Å from the plane) and Si on a site of the crystal's Ti (1.4 Å from the plane). Sites here are named by their atoms in the clean cell. So a guest or vacancy in such an atom's place is really on the other sublattice, and its binding includes that antisite's removal, while the other element in its place restores the crystal's order."}, "in_the_perfect_crystal": [{"form": "in place of Ti", "r²SCAN": {"site_without_the_guest": {"neighbours": "10 Si at a mean 2.67 Å and 4 Ti at a mean 3.19 Å", "Voronoi_volume_A3": 14.0}, "guest_to_neighbours_A": {"Si": [2.53, 2.53, 2.53, 2.53, 2.77, 2.77, 2.77, 2.77, 2.79, 2.8], "Ti": [3.2, 3.2, 3.21, 3.21]}, "guest_Voronoi_volume_A3": 14.1, "largest_move_of_the_host_A": 0.05, "guest_Bader_charge_e": -0.68, "guest_Hirshfeld_moment_muB": 0.0}, "PBEsol": {"guest_Hirshfeld_moment_muB": 0.0}, "RPBE": {"guest_Hirshfeld_moment_muB": 0.0}}], "at_the_interface": [{"form": "in place of Ti, 1.2 Å from the plane", "such_places_per_nm2": 1.7, "r²SCAN": {"site_without_the_guest": {"neighbours": "9 Si at a mean 2.66 Å, 3 Ti at a mean 3.15 Å and 3 C at a mean 3.53 Å", "Voronoi_volume_A3": 14.4}, "guest_off_that_site_A": 0.33, "guest_to_neighbours_A": {"Si": [2.36, 2.42, 2.43, 2.58, 2.58, 2.61, 2.66], "Ti": [3.01, 3.03, 3.08]}, "guest_Voronoi_volume_A3": 13.7, "largest_move_of_the_host_A": 0.21, "guest_Bader_charge_e": -1.0, "guest_Hirshfeld_moment_muB": 0.0, "segregation_energy_eV": -0.9}, "PBEsol": {"guest_Hirshfeld_moment_muB": 0.0}, "RPBE": {"guest_Hirshfeld_moment_muB": 0.0}}, {"form": "in place of Ti, 3.4 Å from the plane", "such_places_per_nm2": 1.7, "r²SCAN": {"site_without_the_guest": {"neighbours": "9 Si at a mean 2.66 Å and 4 Ti at a mean 3.15 Å", "Voronoi_volume_A3": 14.3}, "guest_to_neighbours_A": {"Si": [2.42, 2.43, 2.46, 2.63, 2.67, 2.68, 2.72, 2.74, 2.86], "Ti": [2.98, 3.09, 3.11, 3.43]}, "guest_Voronoi_volume_A3": 13.9, "largest_move_of_the_host_A": 0.28, "guest_Bader_charge_e": -0.86, "guest_Hirshfeld_moment_muB": 0.0, "segregation_energy_eV": -0.51}}, {"form": "in place of Ti, 1.5 Å from the plane", "such_places_per_nm2": 1.7, "r²SCAN": {"site_without_the_guest": {"neighbours": "10 Si at a mean 2.69 Å, 1 C at a mean 2.65 Å and 3 Ti at a mean 3.31 Å", "Voronoi_volume_A3": 14.4}, "guest_off_that_site_A": 0.6, "guest_to_neighbours_A": {"Si": [2.34, 2.37, 2.48, 2.54, 2.56, 2.61, 2.69], "Ti": [3.01, 3.01, 3.31]}, "guest_Voronoi_volume_A3": 14.0, "largest_move_of_the_host_A": 0.29, "guest_Bader_charge_e": -1.0, "guest_Hirshfeld_moment_muB": 0.0, "segregation_energy_eV": 0.0}}, {"form": "in place of Ti, 3.3 Å from the plane (the tightest site)", "such_places_per_nm2": 1.7, "r²SCAN": {"site_without_the_guest": {"neighbours": "10 Si at a mean 2.66 Å and 4 Ti at a mean 3.19 Å", "Voronoi_volume_A3": 13.9}, "guest_to_neighbours_A": {"Si": [2.44, 2.49, 2.51, 2.55, 2.58, 2.66, 2.72, 2.77, 2.83, 2.92], "Ti": [3.1, 3.17, 3.25, 3.3]}, "guest_Voronoi_volume_A3": 13.6, "largest_move_of_the_host_A": 0.15, "guest_Bader_charge_e": -0.76, "guest_Hirshfeld_moment_muB": 0.0, "segregation_energy_eV": 0.21}}, {"form": "in place of Ti, 0.8 Å from the plane", "such_places_per_nm2": 1.7, "r²SCAN": {"site_without_the_guest": {"neighbours": "1 C at a mean 2.49 Å, 9 Si at a mean 2.70 Å and 3 Ti at a mean 3.08 Å", "Voronoi_volume_A3": 14.5}, "guest_off_that_site_A": 0.44, "guest_to_neighbours_A": {"C": [2.26], "Si": [2.4, 2.43, 2.46, 2.47, 2.5, 2.6, 2.63], "Ti": [3.0, 3.27, 3.56]}, "guest_Voronoi_volume_A3": 13.4, "largest_move_of_the_host_A": 0.37, "guest_Bader_charge_e": -0.79, "guest_Hirshfeld_moment_muB": 0.0, "segregation_energy_eV": 0.28}}, {"form": "in place of Ti, 3.2 Å from the plane (the roomiest site)", "such_places_per_nm2": 1.7, "r²SCAN": {"site_without_the_guest": {"neighbours": "11 Si at a mean 2.72 Å and 3 Ti at a mean 3.22 Å", "Voronoi_volume_A3": 14.5}, "guest_to_neighbours_A": {"Si": [2.53, 2.57, 2.58, 2.66, 2.67, 2.73, 2.74, 2.75, 2.78, 2.91, 2.94], "Ti": [3.16, 3.28, 3.31]}, "guest_Voronoi_volume_A3": 14.3, "largest_move_of_the_host_A": 0.2, "guest_Bader_charge_e": -0.54, "guest_Hirshfeld_moment_muB": 0.0, "segregation_energy_eV": 0.75}}], "lowest_form": {"segregation_energy_eV": {"r²SCAN": -0.9, "PBEsol": -0.75, "RPBE": -0.8}, "agreement": "The methods agree on the sign. In r²SCAN, PBEsol and RPBE the interface binds the guest. They span 0.15 eV, or 17% of the largest."}, "cohesion": {"method": "The cell is parted between its two materials by 13 Å of vacuum, with a dipole correction, and relaxed. The change in the work of separation is the guest's energy on the faces less that in its lowest form at the interface (Rice and Wang's measure), so a positive one strengthens it and a negative one embrittles it. This is ideal brittle parting, with no plasticity, and it matters only as far as the guest gathers there. r²SCAN relaxed 6 forms on the faces, all but one from the potential. The two materials stay joined at the cell's second interface.", "lab_check": "This sort missed its lab check, of the sign of a guest's effect on adhesion. With the guest in the lowest form that counted on either face, r²SCAN (in some cases r²SCAN+rVV10) had the right sign in 12 of 13 cases where it lowers a measured adhesion, and in 6 of 11 where it raises one (3 of 11 before we found values on oxides' faces unsound, and stopped counting them). With the guest kept on the wire's face those were 9 of 13 and 9 of 11. Most of the measurements are loose, and a bare face can be far more reactive than a real one.", "doubts": ["Some of these results are doubtful; see the notes after them."], "with_the_guest_on_the_face_of_the_wire": {"form": "in place of Ti, 0.8 Å beneath the outermost plane of the face of TiSi2, though open to the vacuum", "r²SCAN": {"site_without_the_guest": {"neighbours": "7 Si at a mean 2.60 Å and 3 Ti at a mean 3.24 Å"}, "guest_off_that_site_A": 0.33, "guest_to_neighbours_A": {"Si": [2.36, 2.37, 2.48, 2.5, 2.54, 2.6, 2.67], "Ti": [2.97, 3.0, 3.47]}, "largest_move_of_the_host_A": 0.24, "guest_Bader_charge_e": -1.0, "guest_Hirshfeld_moment_muB": 0.0, "change_in_work_function_eV": 0.23, "segregation_energy_eV": -0.5}, "PBEsol": {"guest_Hirshfeld_moment_muB": 0.0}, "RPBE": {"guest_Hirshfeld_moment_muB": 0.0}, "change_in_work_of_separation_eV_per_guest": {"r²SCAN": 0.4, "PBEsol": 0.3, "RPBE": 0.32}, "at_this_coverage": {"r²SCAN": {"J_m2": 0.11, "percent_of_the_clean_work": 3.8}}, "agreement": "The methods agree on the sign. In r²SCAN, PBEsol and RPBE it raises the work of separation of the interface. They span 0.10 eV, or 25% of the largest."}, "with_the_guest_on_the_face_of_the_other_material": {"form": "1.6 Å beyond the outermost plane of the face of SiC, with one Ti site left empty on the other face", "r²SCAN": {"site_without_the_guest": {"neighbours": "6 Si at a mean 2.62 Å and 3 Ti at a mean 3.02 Å"}, "guest_to_neighbours_A": {"Si": [2.33, 2.33, 2.33], "C": [2.35]}, "largest_move_of_the_host_A": 0.54, "guest_Bader_charge_e": -0.8, "guest_Hirshfeld_moment_muB": 0.98, "change_in_work_function_eV": -0.5, "segregation_energy_eV": 1.29}, "PBEsol": {"guest_Hirshfeld_moment_muB": 0.92}, "RPBE": {"guest_Hirshfeld_moment_muB": 0.93}, "change_in_work_of_separation_eV_per_guest": {"r²SCAN": 2.19, "PBEsol": 2.17, "RPBE": 1.74}, "at_this_coverage": {"r²SCAN": {"J_m2": 0.59, "percent_of_the_clean_work": 21.0}}, "agreement": "The methods agree on the sign. In r²SCAN, PBEsol and RPBE it raises the work of this parting, which isn't the easiest. They span 0.45 eV, or 21% of the largest."}, "notes_on_the_results": {"doubts": ["In r²SCAN, PBEsol and RPBE, on the faces, the cell without the guest is magnetic, and the guest can change its moments."]}}, "structure": {"about": "The lowest form at the interface, relaxed in r²SCAN, in Å, from the guest outwards. The interface is normal to z.", "cell": [[7.115, 4.132, 0.0], [-7.158, 4.132, 0.0], [-0.29, -1.287, 25.18]], "atoms": "Ru 0.00 0.00 0.00; Si -0.01 1.47 -1.85; Si -0.10 -1.50 -1.90; Si -1.87 1.53 0.23; Si -2.10 -1.45 0.31; Si 2.30 1.12 0.35; Si 2.17 -1.42 0.26; Si 0.12 1.05 2.44; Si -0.23 -2.94 0.21; Ti 0.53 2.91 0.56; Ti 2.36 -0.03 -1.89; Ti -2.49 -0.04 -1.82; Si 1.24 -1.72 2.52; Si -1.92 -1.15 2.60; C 1.51 0.02 3.22; C -1.56 0.62 3.20; Si 2.17 2.68 -1.78; C -0.49 -2.29 3.16; Si -2.49 2.69 -1.82; Si 2.42 -2.64 -2.02; Si 3.15 0.69 2.58; Si 1.04 0.62 -4.00; Si -2.87 1.80 2.48; Si -1.23 -0.69 -4.00; C 0.48 2.94 3.03; Si -4.46 0.16 -0.05; Ti -0.08 4.12 -1.94; Ti 4.60 -0.12 0.42; Ti -1.26 2.03 -4.00; Ti 1.12 -2.10 -4.06; C -3.60 -1.72 3.24; Si 4.77 1.33 -1.84; Si 1.50 0.05 5.07; Si -1.55 0.64 5.06; Si 1.15 3.43 -4.04; Si 3.54 -0.71 -4.05; Si -3.66 0.61 -4.05; C 4.58 -0.52 3.05; Si -4.90 -0.56 2.52; Si -0.50 -2.30 5.05; Ti 3.47 2.02 -3.95; C -4.58 1.21 3.13; C -0.19 -0.53 5.69; Si 0.48 2.99 4.98; C 1.83 1.83 5.67; C -1.22 2.43 5.63; Si -1.28 0.63 -6.15; Si 1.18 -0.70 -6.17; C 2.88 -1.12 5.65; Si -3.59 -1.71 5.09; C -3.25 0.06 5.69; Ti 1.12 2.01 -6.16; Ti -1.23 -2.10 -6.15; C 0.85 -3.50 5.63; C -2.21 -2.90 5.66; Si 6.32 0.09 2.50; Si 4.57 -0.52 5.01; Si -4.59 1.23 5.03; Si 3.46 0.63 -6.13; Si 5.84 0.63 -4.03; Si -1.25 3.41 -6.15; Si -3.58 -0.74 -6.14; Ti -3.65 2.02 -6.17; Si -0.20 -0.52 7.57; Si 1.82 1.85 7.55; Si -1.22 2.43 7.54; Si 2.87 -1.12 7.54; Si -3.24 0.07 7.57; C 0.14 1.26 8.17; Ti -0.07 -0.11 -8.29; Si 0.85 -3.49 7.54; Si -2.20 -2.89 7.55; C 1.16 -1.71 8.15; C -1.89 -1.13 8.19; Si -6.04 0.62 -6.16; Si -0.11 2.70 -8.27; Si -2.44 1.29 -8.27; Si 2.34 1.31 -8.32; Si 0.00 -2.83 -8.28; Si 2.27 -1.46 -8.33; Si -2.49 -1.46 -8.28; C 3.20 0.66 8.16; C -2.93 1.86 8.16; C -0.84 -4.07 8.19; Ti 4.68 -0.04 -8.27; C -4.95 -0.51 8.17; Ti -4.82 -0.07 -8.27; Si 0.12 1.26 10.06; Si 1.18 -1.69 10.04; Si -1.89 -1.08 10.10; Si -0.02 1.35 -10.30; Si 3.20 0.68 10.02; Si -0.08 -1.58 -10.45; Si -2.91 1.85 10.06; Ti -2.36 -0.11 -10.45; C -1.56 0.68 10.59; C 1.51 0.05 10.66; Ti 2.31 -0.08 -10.57; Si -0.85 -4.06 10.10; Si -2.52 2.63 -10.30; Si 2.25 2.66 -10.40; C -0.52 -2.32 10.74; C 0.51 3.03 10.73; Si -4.94 -0.51 10.06; Ti -0.16 4.07 -10.46; C 2.52 -2.83 10.66; C -3.61 -1.68 10.74; Si -4.79 1.31 -10.42; Si 4.73 1.39 -10.44; C 4.57 -0.48 10.74; Si 0.86 -0.18 12.53; Si -0.64 -0.51 -12.54; Ti -1.28 1.96 -12.41; Ti 3.15 0.74 12.56; Ti 0.90 -3.54 12.47; Si -3.58 0.41 -12.56; Si 1.08 3.51 -12.55; Si 3.17 -2.58 12.56; Si 5.30 0.31 -12.55"}, "run_times": ["relaxations with the learned potential PET-MAD, which propose the guest's sites, 3 runs (96 to 119 atoms): 68 to 282 s each on 16 vCPUs (AMD EPYC).", "r²SCAN relaxation, 25 runs (96 to 119 atoms): 79 to 1,411 s each on 8 vCPUs (AMD EPYC, AMD EPYC 9755, Intel Xeon).", "r²SCAN single point, with a search for lower electronic states, in the DFT code, 9 runs (96 to 119 atoms): 330 to 683 s each on 8 vCPUs (AMD EPYC).", "PBEsol stresses of the perfect crystal, for its lattice, in the DFT code (6 atoms): 76 s on 16 vCPUs (AMD EPYC).", "PBEsol single point, with a search for lower electronic states, in the DFT code, 4 runs (96 to 119 atoms): 151 to 183 s each on 8 vCPUs (AMD EPYC).", "RPBE stresses of the perfect crystal, for its lattice, in the DFT code (6 atoms): 59 s on 16 vCPUs (AMD EPYC).", "RPBE single point, with a search for lower electronic states, in the DFT code, 4 runs (96 to 119 atoms): 171 to 305 s each on 8 vCPUs (AMD EPYC, Intel Xeon).", "r²SCAN single point, with a search for lower electronic states, in the DFT code, 5 runs (119 atoms): 779 to 1,778 s each on 16 vCPUs (AMD EPYC, Intel Xeon).", "r²SCAN single point, with a search for lower electronic states, in the DFT code, 3 runs (119 atoms): 60 to 91 s each on one H100.", "PBEsol single point, with a search for lower electronic states, in the DFT code, 2 runs (119 atoms): 586 to 600 s each on 16 vCPUs (Intel Xeon).", "PBEsol single point, with a search for lower electronic states, in the DFT code, 2 runs (119 atoms): 28 to 32 s each on one H100.", "RPBE single point, with a search for lower electronic states, in the DFT code, 2 runs (119 atoms): 697 to 801 s each on 16 vCPUs (Intel Xeon).", "RPBE single point, with a search for lower electronic states, in the DFT code, 2 runs (119 atoms): 33 to 35 s each on one H100."]}